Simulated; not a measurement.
{"formula": "ZrTi3C2Sb2", "space_group": "P3m1", "property": "orbital make-up of the electronic states", "method": {"name": "r²SCAN, with Löwdin's projections of the states", "program": "our DFT code", "known_error": "In our tests on 61 crystals, our DFT code and VASP agreed within 0.05 eV on a centre and 1 point on a share nine times in ten, but another choice of orbitals often changes a share by 10 to 60% of itself, and typically moves a centre by 0.1 eV, or by 0.3 for an early metal's d and 0.7 for a metal's p."}, "notes": ["Our DFT code projects the states on free atoms' orbitals, made orthogonal by Löwdin's method, and our own script averages over energy, so counts and shares are approximate.", "A shell's centre is the mean energy of the middle 80% of its filled states, over all its element's atoms, and its marks are the means around their 10% and 90% points. Its count includes its share of the bonds, so a formally empty shell has one too.", "Energies are from the Fermi level, and states are counted down to −17 eV. A shell may have gaps between its marks, so its centre is a mean and needn't be a level. Weight in a distant band can pull a mark far out, and the centre too.", "Densities of states are of both spins, and are converged to about 5%, except beside narrow peaks and in dips. Those at the Fermi level are averaged over about 0.1 eV, so beside a steep edge they take in its tail.", "The rest of the states lies in shells that aren't named, such as most elements' outer s, or in no orbital, as between the atoms. Most metals' empty p shells aren't projected on, so their neighbours' counts and shares take in part of that weight.", "These states are calculated without spin–orbit coupling, which would split Sb 5p."], "values": {"filled_shells": {"Zr 4d": {"electrons_per_atom": 3.1, "centre_eV": null, "lower_mark_eV": null, "upper_mark_eV": -0.5}, "Ti 3d": {"electrons_per_atom": 2.9, "centre_eV": -2.52, "lower_mark_eV": null, "upper_mark_eV": -0.3}, "C 2p": {"electrons_per_atom": 3.4, "centre_eV": -3.51, "lower_mark_eV": -5.0, "upper_mark_eV": -2.6}, "Sb 5s": {"electrons_per_atom": 1.6, "centre_eV": -10.03, "lower_mark_eV": -12.2, "upper_mark_eV": -5.6}, "Sb 5p": {"electrons_per_atom": 3.5, "centre_eV": -3.73, "lower_mark_eV": null, "upper_mark_eV": -1.1}}, "states_at_the_fermi_level_per_eV_per_atom": 0.64, "mean_states_per_eV_per_atom_in_ranges_from_the_fermi_level": {"−1.5 to 0 eV": 0.41, "−0.3 to 0 eV": 0.59, "0 to 0.3 eV": 0.6, "0 to 1.5 eV": 0.64}, "shares_at_the_fermi_level_percent": {"Ti 3d": 60, "Sb 5p": 21, "Zr 4d": 11, "C 2p": 3, "Sb 5s": 1, "the rest": 3}, "states_at_the_fermi_level_per_eV_per_atom_of_its_element": {"Zr 4d": 0.59, "Ti 3d": 1.02, "C 2p": 0.082, "Sb 5s": 0.024, "Sb 5p": 0.55}}, "structure": {"cell": {"a": 3.295, "c": 13.347}, "sites": [["Zr", "1a", 0, 0, 0], ["Ti", "1a", 0, 0, 0.3394], ["Ti", "1b", "1/3", "2/3", 0.4999], ["Ti", "1b", "1/3", "2/3", 0.8247], ["C", "1c", "2/3", "1/3", 0.4197], ["C", "1c", "2/3", "1/3", 0.9034], ["Sb", "1a", 0, 0, 0.6623], ["Sb", "1b", "1/3", "2/3", 0.1774]], "relaxed_in": "r²SCAN", "starting_structure": "a calculated one from the Open Quantum Materials Database"}, "ground_state": {"method": "r²SCAN", "program": "our DFT code", "energy_above_hull_meV_per_atom": 59, "magnetic_order": "none"}, "notes_on_the_results": {"notes": ["Part of Zr 4d lies far down, among the s bands, which pull its lower mark down to −8.4 eV, and can pull its centre too, which comes out at −3.05 eV, so neither is given as a value.", "Part of Ti 3d lies far down, among the s bands, which pull its lower mark down to −6.7 eV, so that isn't given as a value.", "Part of Sb 5p lies far down, among the s bands, which pull its lower mark down to −7.1 eV, so that isn't given as a value.", "Within 1.5 eV of the Fermi level the density of states, per eV and atom and averaged over about 0.1 eV, is highest (0.81) at +1.05 eV. Within 1.5 eV of the Fermi level it is lowest (0.26) at −1.10 eV."]}, "run_times": {"this_property": ["Our DFT code, r²SCAN single point with density of states (8 atoms, 432 k-points, 2,645-point k-mesh for the density of states): 21 s on 16 vCPUs (AMD EPYC)."]}}